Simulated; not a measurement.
{"formula": "Cs2Mg2W3O12", "space_group": "P2_13", "property": "Bader charges", "method": {"name": "r²SCAN, with Bader's analysis of the density", "program": "our DFT code", "known_error": "In our tests on over 100 crystals, our DFT code's and VASP's mean charges of an element differed by 0.01 e in the median, and by about 0.3 e at most, in perchlorates, where our DFT code's match a calculation with all the electrons."}, "notes": ["A Bader charge is not an oxidation state: in a salt it's usually smaller, and in an alloy it also counts how the atoms share the space.", "Our own script averages the atoms' charges, and gives any maximum of the density on a bond between two like atoms of a non-metal or metalloid to those atoms.", "The values leave out spin–orbit coupling.", "The remaining notes are on the crystal's structure and ground state.", "In a wide-gap oxide of Ti, V, Nb, Ta, Mo or W, the gap in r²SCAN is typically 0 to 15% below the measured edge of absorption, by our tests."], "values": {"mean_charges_e": {"Cs": 0.89, "Mg": 1.79, "W": 2.93, "O": -1.18}, "mean_basin_volumes_Å3": {"Cs": 35.4, "Mg": 4.7, "W": 11.5, "O": 17.4}}, "structure": {"cell": {"a": 10.913}, "sites": [["Cs", "4a", 0.0719, 0.0719, 0.0719], ["Cs", "4a", 0.2925, 0.2925, 0.2925], ["Mg", "4a", 0.5872, 0.5872, 0.5872], ["Mg", "4a", 0.8634, 0.8634, 0.8634], ["W", "12b", 0.0516, 0.7238, 0.1265], ["O", "12b", -0.0006, 0.0708, 0.3547], ["O", "12b", 0.0136, 0.9627, 0.8005], ["O", "12b", 0.0281, 0.8028, 0.2671], ["O", "12b", 0.0794, 0.2078, 0.7311]], "relaxed_in": "r²SCAN", "starting_structure": "a measured one from the Crystallography Open Database"}, "ground_state": {"method": "r²SCAN", "program": "our DFT code", "energy_above_hull_meV_per_atom": 0, "magnetic_order": "none"}, "run_times": {"this_property": ["Our DFT code, r²SCAN single point with Bader charges (76 atoms, 32 k-points): 48 s on 16 vCPUs (Intel Xeon)."]}}